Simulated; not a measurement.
{"formula": "Rb5GaBr6", "space_group": "C2/m", "property": "effective masses", "method": {"name": "r²SCAN+rVV10 without spin–orbit coupling or phonons, as the bare bands' conductivity masses, averaged over each edge's carriers at 300 K", "program": "The DFT code and BoltzTraP2 26.3.1", "known_error": "We have no test on bands as narrow as its holes', whose masses depend strongly on the functional, and whose real carriers often hop as small polarons, while in our tests the electrons' masses of 12 semiconductors were 8% off HSE06's."}, "notes": ["A carrier's mass is the harmonic mean over directions.", "The distance to the next band is the least at one k-point, among the states within 0.1 eV of the edge.", "Coordinates of k are in the reciprocal axes of the conventional cell.", "The remaining notes are on the crystal's structure and ground state.", "The gap of a halide in r²SCAN+rVV10 is typically 25 to 35% too narrow, by our tests."], "values": {"electron_mass_mₑ": 1.2, "electron_masses_by_direction_mₑ": {"along a": 0.93, "along b": 0.96, "normal to the ab plane": 3.0}, "electron_density_of_states_mass_mₑ": 1.3, "effective_density_of_conduction_states_at_300_K_per_cm3": 3.8e+19, "conduction_bottom_at": "zone-boundary point k = (0, 0, 0.5)", "distance_to_the_next_conduction_band_eV": 0.33, "hole_mass_mₑ": 7.4, "hole_masses_by_direction_mₑ": {"at 10° from the normal to the ab plane": 4.8, "at 10° from a": 6.2, "along b": 29}, "hole_density_of_states_mass_mₑ": 8.5, "effective_density_of_valence_states_at_300_K_per_cm3": 6.2e+20, "valence_top_at": "zone-boundary point k = (0, 0, 0.5)", "distance_to_the_next_valence_band_eV": 0.88}, "structure": {"cell": {"a": 8.259, "b": 14.308, "c": 8.258, "beta": 109.52}, "sites": [["Rb", "2a", 0, 0, 0], ["Rb", "4g", 0, 0.3306, 0], ["Rb", "4h", 0, 0.1659, 0.5], ["Ga", "2d", 0, 0.5, 0.5], ["Br", "4i", 0.2629, 0, 0.7422], ["Br", "8j", 0.2395, 0.3405, 0.7408]], "relaxed_in": "r²SCAN+rVV10", "starting_structure": "a calculated one from the Alexandria database"}, "ground_state": {"method": "r²SCAN+rVV10", "program": "dft", "energy_above_hull_meV_per_atom": 59, "magnetic_order": "none"}, "run_times": {"this_property": ["r²SCAN+rVV10 single point with band energies, 5 runs (12 atoms, 3×3×3 k-mesh): from 11 s (bands at 39 k-points) to 38 s (bands at 320 k-points) on 16 vCPUs (Intel Xeon), summing to 1.9 min.", "BoltzTraP2, band interpolation and Boltzmann transport (12 atoms, 4 bands, 421 irreducible k-points): 3 s on 4 vCPUs (Intel Xeon).", "Together these used 30 vCPU-minutes."]}}